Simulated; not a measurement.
{"formula": "RbFeS2", "space_group": "Immm", "property": "orbital make-up of the electronic states", "method": {"name": "r²SCAN+rVV10, with Löwdin's projections of the states", "program": "our DFT code", "known_error": "In our tests on 61 crystals, our DFT code and VASP agreed within 0.05 eV on a centre and 1 point on a share nine times in ten, but another choice of orbitals often changes a share by 10 to 60% of itself, and typically moves a centre by 0.1 eV, or by 0.3 for an early metal's d and 0.7 for a metal's p."}, "notes": ["Our DFT code projects the states on free atoms' orbitals, made orthogonal by Löwdin's method, and our own script averages over energy, so counts and shares are approximate.", "A shell's centre is the mean energy of the middle 80% of its filled states, over all its element's atoms, and its marks are the means around their 10% and 90% points. Its count includes its share of the bonds, so a formally empty shell has one too.", "Energies are from the valence-band top, and states are counted down to −12 eV, or −17 for Rb 4p and S 3p. A shell may have gaps between its marks, so its centre is a mean and needn't be a level. Weight in a distant band can pull a mark far out, and the centre too.", "The shares of the highest filled and the lowest empty state are means over any states that are degenerate with them. Those within 0.3 eV can differ, since a flatter band nearby can outweigh that state.", "The rest of the states lies in shells that aren't named, such as most elements' outer s, or in no orbital, as between the atoms. Most metals' empty p shells aren't projected on, so their neighbours' counts and shares take in part of that weight.", "These states are calculated without spin–orbit coupling, which would split Rb 4p.", "The remaining notes are on the crystal's structure and ground state.", "A real form can lie above another if it is made at high pressure or temperature. DFT can also misrank two forms, as r²SCAN puts rutile above anatase, and hcp Co above bcc.", "Without a U, the gap in r²SCAN+rVV10 of a compound with moments on an open d shell can be several times too narrow.", "r²SCAN+rVV10 can choose the wrong magnetic order, or give one to a crystal that really has none."], "structure": {"cell": {"a": 5.386, "b": 6.854, "c": 11.232}, "sites": [["Rb", "4i", 0, 0, 0.3282], ["Fe", "4e", 0.2492, 0, 0], ["S", "4g", 0, 0.257, 0], ["S", "4j", 0.5, 0, 0.1583]], "relaxed_in": "r²SCAN+rVV10", "starting_structure": "a calculated one from the Materials Project"}, "values": {"filled_shells": {"Rb 4p": {"electrons_per_atom": 6.0, "centre_eV": -10.74, "lower_mark_eV": -11.0, "upper_mark_eV": -10.6}, "Fe 3d": {"electrons_per_atom": 6.3, "centre_eV": -3.63, "lower_mark_eV": -4.9, "upper_mark_eV": -1.2}, "S 3p": {"electrons_per_atom": 4.9, "centre_eV": -2.57, "lower_mark_eV": -4.6, "upper_mark_eV": -0.6}}, "shares_within_0.3_eV_of_the_valence_band_top_percent": {"S 3p": 79, "Fe 3d": 19, "the rest": 2}, "shares_within_0.3_eV_of_the_conduction_band_bottom_percent": {"Fe 3d": 76, "S 3p": 19, "the rest": 5}, "shares_of_the_highest_filled_state_percent": {"S 3p": 81, "Fe 3d": 17, "the rest": 2}, "shares_of_the_lowest_empty_state_percent": {"Fe 3d": 87, "S 3p": 9, "the rest": 4}}, "ground_state": {"method": "r²SCAN+rVV10", "program": "our DFT code", "energy_above_hull_meV_per_atom": 8, "magnetic_order": "antiferromagnetic"}, "notes_on_the_results": {"notes": ["The highest energy at which Rb 4p holds most of the states is −10.53 eV, and the next band begins 5.00 eV above that.", "The remaining notes are on the crystal's structure and ground state.", "The crystal lies 8 meV per atom above another structure of this formula, one from the Materials Project in space group C2/c."]}, "run_times": {"this_property": ["Our DFT code, r²SCAN+rVV10 single point with density of states (8 atoms, 5×5×5 k-mesh, 12×12×12 k-mesh for the density of states, spin-polarised): 77 s on 16 vCPUs (AMD EPYC)."]}}